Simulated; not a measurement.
{"formula": "Cs2OsF6", "space_group": "P-3m1", "property": "Mössbauer parameters", "of": {"nucleus": "189Os"}, "method": {"name": "r²SCAN", "program": "dft", "known_error": "These runs use the DFT code's usual PAW data, as the ground state did."}, "notes": ["The parameters are for atoms at rest. Velocities are for the γ ray of 36.2 keV. The coupling is eQVzz, for the ground level's tabulated quadrupole moment Q of +860 mb (Stone, IAEA, INDC(NDS)-0833, 2021).", "The hyperfine field rests on the calculated magnetic order, leaves out its orbital and dipolar parts, which can be as large, and isn't given as a value. It has hardly been tested at this nucleus, and may be several times off.", "The isomer shift is against a source of ¹⁸⁹Ir, from the density at the nucleus by a straight line that is fitted to the measured shifts of 5 sites. So few sites, none of them in an alloy, make the known error itself unsure, and three of them are complex ions, which we calculated in salts of our own choice. We haven't compared this nucleus's calculated couplings with measured ones.", "Spin–orbit coupling is left out, which can move the gradients at and beside Os. In our tests it moved some heavy elements' by next to nothing, and Bi's in Bi₂Se₃ by over half.", "The gradients are those of the magnetic state, whose order, uneven filling of the orbitals or slight distortion can give a site a gradient or an asymmetry that the structure's symmetry forbids.", "The gradient at Os depends on how its open d shell is filled, which spin–orbit coupling, left out here, can change. In our tests on four salts of Fe with nearly degenerate d orbitals, the splittings were mostly 1.6 to 3 times too large.", "The remaining notes are on the crystal's structure and ground state.", "The magnetic orders were compared without spin–orbit coupling, which is strong on Os, and can change which is lowest.", "r²SCAN can choose the wrong magnetic order, or give one to a crystal that really has none."], "caution": "The crystal's structure or ground state is in some doubt; see the notes after the results.", "values": {"sites": {"Os": {"isomer_shift_mm_per_s": 1.49, "quadrupole_coupling_mm_per_s": 28.08, "Vzz_1e21_V_per_m2": 39.4, "asymmetry": 0.33, "Vzz_axis": "at 18° to its shortest bond (to F)", "contact_hyperfine_field_T": null}}}, "structure": {"cell": {"a": 6.263, "c": 4.978}, "sites": [["Cs", "2d", "1/3", "2/3", 0.2943], ["Os", "1a", 0, 0, 0], ["F", "6i", 0.1505, 0.8495, 0.7841]], "relaxed_in": "r²SCAN", "starting_structure": "a calculated one, made by putting other elements into a structure from the Materials Project or the Crystallography Open Database and relaxing it with the learned potential PET-OMat"}, "ground_state": {"method": "r²SCAN", "program": "dft", "energy_above_hull_meV_per_atom": 0, "magnetic_order": "antiferromagnetic", "kind_of_order_is_decided_in_this_method": false}, "notes_on_the_results": {"notes": ["At Os the calculation gives a contact hyperfine field of size 94.0 T.", "By Löwdin's projections in the DFT code, Os's d orbitals hold 5.73 electrons, and dxy + dx²−y² − (dxz + dyz)/2 − dz² is +0.70, with z along the axis of Vzz. These counts move charge from anions to cations, so they compare only between sites with like neighbours, and to about 0.03 electron. A positive imbalance makes Vzz more positive, but uneven p orbitals, which aren't counted, often outweigh it.", "The remaining notes are on the crystal's structure and ground state.", "The magnetic order is undecided, since the lowest states are too close to rank with confidence.", "In its magnetic order, a distortion strains the crystal by up to 1.7% and shifts atoms by up to 0.10 Å, which is averaged out in the structure that is given.", "Without a U, the gap in r²SCAN of a compound with moments on an open d shell can be several times too narrow.", "By the formula's charges, its Os has four 5d electrons, and in an octahedron spin–orbit coupling usually leaves such an ion with no moment (J = 0). So the real crystal may well have no moments on Os, and no order of them. In our tests K₂OsBr₆ and Ba₂YIrO₆ kept their moments even with the coupling, though both are really non-magnetic (Warzanowski et al., doi:10.1103/PhysRevB.108.125120, 2023; and Hammerath et al., arXiv:1707.06027, 2017)."]}, "run_times": {"this_property": ["r²SCAN single point with electric field gradients (36 atoms, 96 k-points, spin-polarised): 62 s on 16 vCPUs (Intel Xeon).", "r²SCAN single point (36 atoms, 96 k-points, spin-polarised): 2.0 min on 16 vCPUs (AMD EPYC).", "Together these used 49 vCPU-minutes."]}}